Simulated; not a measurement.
{"formula": "IrCu8", "space_group": "I4/mmm", "property": "electric field gradients and quadrupole couplings", "method": {"name": "r²SCAN", "program": "dft", "known_error": "These runs use's own PAW data, which differ from the ground state's."}, "notes": ["The gradients are for atoms at rest. Vzz is the tensor's principal value of largest size. A coupling is the size of eQVzz/h, for the isotope's tabulated quadrupole moment Q (Stone, IAEA, INDC(NDS)-0833, 2021). A site's number counts its element's sites in the structure's order.", "Spin–orbit coupling is left out, which can move the gradients at and beside Ir. In our tests it moved some heavy elements' by next to nothing, and Bi's in Bi₂Se₃ by over half."], "caution": "Some of these results are doubtful; see the notes after them.", "structure": {"cell": {"a": 7.621, "c": 3.664}, "sites": [["Ir", "2a", 0, 0, 0], ["Cu", "8h", 0.3308, 0.3308, 0], ["Cu", "8i", 0.3364, 0, 0]], "relaxed_in": "r²SCAN", "starting_structure": "a calculated one from the Alexandria database"}, "values": {"sites": {"Ir": {"Vzz_1e21_V_per_m2": 3.65, "asymmetry": 0.0, "Vzz_axis": "along c", "isotope": "191Ir", "quadrupole_coupling_size_MHz": 72.1, "highest_NQR_line_MHz": 36.0}, "Cu1": {"Vzz_1e21_V_per_m2": 2.39, "asymmetry": 0.61, "isotope": "63Cu", "quadrupole_coupling_size_MHz": 12.7, "highest_NQR_line_MHz": 6.74}, "Cu2": {"Vzz_1e21_V_per_m2": -1.54, "asymmetry": 0.25, "isotope": "63Cu", "quadrupole_coupling_size_MHz": 8.18, "highest_NQR_line_MHz": 4.13}}}, "ground_state": {"method": "r²SCAN", "program": "dft", "energy_above_hull_meV_per_atom": 43, "magnetic_order": "none"}, "notes_on_the_results": {"notes": ["At Ir, a coarser mesh of k-points changes the gradient by 12%.", "By Löwdin's projections in the DFT code, Ir's d orbitals hold 8.43 electrons, and dxy + dx²−y² − (dxz + dyz)/2 − dz² is +0.02, with z along the axis of Vzz. These counts move charge from anions to cations, so they compare only between sites with like neighbours, and to about 0.03 electron. A positive imbalance makes Vzz more positive, but uneven p orbitals, which aren't counted, often outweigh it.", "The gradient at Ir is less sure than the known error says.", "At Cu1 and Cu2, a coarser mesh of k-points may change the gradient by up to a quarter, or by 0.04 × 10²¹ V/m² where it is small."]}, "run_times": {"this_property": ["r²SCAN single point with electric field gradients (9 atoms, 3,993 k-points): 71 s on 4 vCPUs (Intel Xeon).", "r²SCAN single point with electric field gradients on a coarser k-mesh as a check (9 atoms, 2,187 k-points): 1.9 min on 4 vCPUs (Intel Xeon).", "r²SCAN single point (9 atoms, 1,029 k-points): 54 s on 4 vCPUs (Intel Xeon).", "Together these used 16 vCPU-minutes."]}}